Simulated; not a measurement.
{"formula": "MnPd4Cu3", "space_group": "P4/mmm", "property": "magnetic moments under pressure", "method": {"name": "r²SCAN, from cells of slightly less and more volume with the shape and atoms relaxed, at 0 K", "program": "dft", "known_error": "In our tests of r²SCAN on three strongly magnetic metals, the net moment's fall with pressure was within 12% of the measured one in two of them, but three times too small in YFe₂, and in 29 crystals whose d ln m/d ln V was 1 or more, another meta-GGA found no magnetic order in half, and typically differed by a factor of two in the rest."}, "notes": ["The remaining notes are on the crystal's structure and ground state.", "r²SCAN can give a metal moments that are too large, or that the real one lacks, and can choose the wrong order."], "structure": {"cell": {"a": 4.25, "c": 6.036}, "sites": [["Mn", "1a", 0, 0, 0], ["Pd", "4i", 0, 0.5, 0.2545], ["Cu", "1b", 0, 0, 0.5], ["Cu", "1c", 0.5, 0.5, 0], ["Cu", "1d", 0.5, 0.5, 0.5]], "relaxed_in": "r²SCAN", "starting_structure": "a calculated one from the Alexandria database"}, "values": {"log_moment_slope_with_log_volume": 0.27, "hydrostatic_bulk_modulus_GPa": 163}, "ground_state": {"method": "r²SCAN", "program": "dft", "energy_above_hull_meV_per_atom": 0, "magnetic_order": "antiferromagnetic"}, "notes_on_the_results": {"notes": ["With 2% less and more volume (steps of 0.02 in ln V), and the shape and atoms relaxed, in the same magnetic order, the pressure changes by +3.42 and −3.09 GPa, which is a bulk modulus of 163 GPa. Each 1% of volume changes a by 0.33% and c by 0.34%.", "The integral of the spin density's size, which is 0.60 μB per atom, changes by −0.56% when squeezed and by +0.53% when stretched, so d ln m/d ln V is 0.27."]}, "run_times": {"this_property": ["r²SCAN relaxation in a fixed cell, 8 runs (16 atoms, 384 k-points, spin-polarised): from 36 s (1 step) to 62 s (3 steps) on 16 vCPUs (AMD EPYC), summing to 6.4 min."]}}